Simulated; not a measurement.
{"formula": "TlPdF3", "space_group": "Pm-3m", "property": "relaxed structure and formation energy", "method": {"name": "r²SCAN", "program": "our DFT code", "known_error": "On oxides and halides in our tests, it missed measured formation enthalpies by 0.07 eV per atom and volumes by 1% on average. Its competing phases and elements may have used any of our builds. Put on one zero, their energies agreed within 0.13 meV per atom in nine of ten, but about one magnetic run in fifty ended in another state."}, "notes": ["A learned potential took the relaxation's first steps, and DFT finished it. No distortion of lower symmetry was looked for, except any that an order of spins or orbitals brings, so the crystal may be unstable against one.", "The values with spin–orbit coupling rest on a further run, with no atom moved and the spins started along c. All the others leave it out. In our tests on six compounds, our DFT code and VASP differed by 0.01 eV per atom on average in the coupling's effect on the formation energy.", "The hull is built from a list of measured and predicted phases of these elements, in the same method. Most of those were relaxed by a learned potential and then loosely by DFT, which in a few left the potential's cell as it was.", "In our tests the cohesive energies of 22 transition metals missed by 0.4 eV per atom on average, and a compound carries its elements' errors in proportion.", "Without spin–orbit coupling, which lowers free atoms of Tl, Pb, Bi and Po, the cohesive energy is too high.", "The formation energy is relative to hcp Tl, fcc Pd (ferromagnetic in r²SCAN, unlike the real metal; the moments lower that metal by about 10 meV per Pd atom) and F₂ molecules.", "Our list of phases has no other structure of this formula, so none was compared.", "The relaxed crystal is itself among the listed phases, one from the Materials Project.", "Its gap is called direct or indirect in the zone of the magnetic cell, which is twice as large as the crystal's primitive cell and folds its bands.", "r²SCAN can choose the wrong magnetic order, or give one to a crystal that really has none."], "caution": "Some of these results are doubtful; see the notes after them.", "structure": {"cell": {"a": 4.3}, "sites": [["Tl", "1a", 0, 0, 0], ["Pd", "1b", 0.5, 0.5, 0.5], ["F", "3c", 0, 0.5, 0.5]], "relaxed_in": "r²SCAN", "before_relaxation": {"source": "a calculated one from the Materials Project", "space_group": "Pm-3m", "cell": {"a": 4.272}, "sites": [["Tl", "1a", 0, 0, 0], ["Pd", "1b", 0.5, 0.5, 0.5], ["F", "3c", 0, 0.5, 0.5]]}}, "values": {"formation_energy_eV_per_atom": -1.679, "energy_above_hull_meV_per_atom": 0, "cohesive_energy_eV_per_atom": 3.44, "band_gap_eV": 1.75, "gap_is_direct": false, "least_direct_gap_eV": 1.93, "density_g_per_cm3": 7.68, "volume_Å3_per_atom": 15.9, "magnetic_order": "antiferromagnetic", "kind_of_order_is_decided_in_this_method": true, "net_moment_μB_per_formula_unit": 0.0, "formation_energy_with_spin_orbit_eV_per_atom": -1.64, "band_gap_with_spin_orbit_eV": 1.68, "dimensions_of_bonding": 3, "is_polar": false, "nearest_neighbours_Å": {"Pd–F": 2.15, "Tl–F": 3.04}, "neighbours": {"Tl": "12 F at 3.04 Å [TlF₁₂ cuboctahedron]", "Pd": "6 F at 2.15 Å [PdF₆ octahedron]", "F": "2 Pd at 2.15 Å (180° apart) and 4 Tl at 3.04 Å"}, "shortest_distances_of_other_pairs_Å": {"Tl–Pd": 3.72}, "lowest_mixture_of_other_formulas": [{"formula": "Tl3F5", "space_group": "Pnma", "share_of_atoms": 0.533, "formation_energy_eV_per_atom": -2.007, "structure_is_from": "Alexandria"}, {"formula": "PdF2", "space_group": "Pa-3", "share_of_atoms": 0.4, "formation_energy_eV_per_atom": -1.412, "structure_is_from": "the Materials Project"}, {"formula": "Pd", "share_of_atoms": 0.067}], "energy_above_that_mixture_meV_per_atom": -44}, "measured": ["Measured: density 7.67 g/cm³ (perovskite, X-ray)."], "notes_on_the_results": {"notes": ["Through its 12 F, Tl shares faces with 6 Tl and 8 Pd, and corners with 12 Tl. Through its 6 F, Pd shares faces with 8 Tl, and corners with 6 Pd (Pd–F–Pd 180°).", "The PdF₂ in the mixture lies 2 meV per atom below its usual form, which is in space group P4_2/mnm (COD 2310524).", "Without a U, the gap in r²SCAN of a compound with moments on an open d shell can be several times too narrow."]}, "run_times": {"relaxation_and_ground_state": ["The learned potential PET-MAD, first guess at the structure, which DFT may not use (5 atoms): 6 s on 4 vCPUs (Intel Xeon).", "Our DFT code, r²SCAN single point, 10 runs: from 3 s (5 atoms, 108 k-points, spin-polarised) to 9 s (10 atoms, 128 k-points, spin-polarised, light settings) on 4 vCPUs, summing to 51 s.", "Our DFT code, r²SCAN relaxation, 12 runs (spin-polarised): from 7 s (5 atoms, 1,024 k-points, 2 steps) to 18 s (5 atoms, 500 k-points, 5 steps) on 4 vCPUs, summing to 2.3 min.", "Our DFT code, r²SCAN relaxation (10 atoms, 6×6×6 k-mesh, spin-polarised, 2 steps): 10 s on 16 vCPUs (Intel Xeon).", "Our DFT code, r²SCAN single point with band energies, 4 runs (10 atoms, spin-polarised): from 6 s (6×6×6 k-mesh, bands at 21 k-points) to 12 s (4×4×4 k-mesh, bands at 8 k-points) on 4 vCPUs, summing to 37 s.", "Our DFT code, r²SCAN+SOC single point with band energies (10 atoms, 4×4×4 k-mesh, bands at 8 k-points): 32 s on 4 vCPUs (Intel Xeon).", "Together these used 20 vCPU-minutes."]}}